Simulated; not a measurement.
{"formula": "La2Rh3CuAl4", "space_group": "P-4m2", "property": "plasma frequency and Fermi velocity", "method": {"name": "r²SCAN", "program": "The DFT code and BoltzTraP2 26.3.1", "known_error": "In our tests on 28 metals, its plasma frequencies missed the measured ones by 13% in the median and were mostly too high, most of all in the magnets Fe and FeSn, at 1.7 and 2.6 times the measured."}, "notes": ["BoltzTraP2 interpolated the bands from 276 irreducible k-points. The sums over the Fermi surface are at 300 K, without spin–orbit coupling. The plasma frequency is Drude's, unscreened. All electrons are taken to have one mean free path λ, which isn't calculated. Correlations that make electrons heavier are left out."], "values": {"plasma_frequency_eV": 4.27, "rms_fermi_velocity_1e5_m_per_s": 4.41, "resistivity_times_mean_free_path_1e-16_ohm_m2": 12.5, "lowest_plasma_frequency_eV": 3.06, "highest_plasma_frequency_eV": 4.75, "resistivity_times_mean_free_path_along_best_axis_1e-16_ohm_m2": 9.82, "resistivity_times_mean_free_path_along_worst_axis_1e-16_ohm_m2": 28.0}, "structure": {"cell": {"a": 4.289, "c": 10.253}, "sites": [["La", "2g", 0, 0.5, 0.2441], ["Rh", "1a", 0, 0, 0], ["Rh", "2g", 0, 0.5, 0.631], ["Cu", "1b", 0.5, 0.5, 0], ["Al", "1c", 0.5, 0.5, 0.5], ["Al", "1d", 0, 0, 0.5], ["Al", "2g", 0, 0.5, 0.8814]], "relaxed_in": "r²SCAN", "starting_structure": "a calculated one from the Alexandria database"}, "ground_state": {"method": "r²SCAN", "program": "dft", "energy_above_hull_meV_per_atom": 79, "magnetic_order": "none"}, "notes_on_the_results": {"notes": ["The plasma frequency is 4.75 eV in the ab plane and 3.06 along c, with a root mean square of 4.27. On their own k-mesh, these sums have 0.68 states per eV and atom at the Fermi level.", "The resistivity times λ is 9.82 × 10⁻¹⁶ Ω m² in the ab plane and 28.0 along c, with a harmonic mean of 12.5."]}, "run_times": {"this_property": ["r²SCAN single point with band energies (10 atoms, 256 k-points, bands at 50 k-points): 27 s on 4 vCPUs (AMD EPYC).", "r²SCAN single point with band energies, 4 runs (10 atoms, 256 k-points): from 14 s (bands at 126 k-points) to 24 s (bands at 320 k-points) on 16 vCPUs (AMD EPYC), summing to 75 s.", "BoltzTraP2, band interpolation and Boltzmann transport, 3 runs (10 atoms, 9 bands): from 5 s (126 irreducible k-points) to 6 s (276 irreducible k-points) on 4 vCPUs (AMD EPYC), summing to 17 s.", "Together these used 23 vCPU-minutes."]}}